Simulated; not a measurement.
{"formula": "Ba6Sc2Al4O15", "space_group": "P2/c", "property": "point defect", "of": {"defect": "Mg on Sc's site"}, "method": {"name": "HSE06 supercell at one k-point, with the atoms held where r²SCAN left them after a search in PBEsol, and corrected for its size", "program": "VASP 6.6.1, with our DFT code for the band gap and the permittivities, and pydefect 0.10.1 for the correction"}, "notes": ["Charges from +1 to −1 were calculated, in a supercell of 108 atoms whose images lie 9.7 Å apart. There, at one mean-value k-point, away from Γ, VASP relaxed ten defect structures with PBEsol, and then, with r²SCAN, the best at each charge that the defect held. A relaxation stops, often at its first step in the second functional, once it is predicted to gain under 4 meV more in the first or 8 meV in the second, and that gain is counted. One that runs out of steps may have up to 50 meV left. The size correction (after Kumagai and Oba) uses a static permittivity of 15 to 23 by axis.", "This Mg has no valence electron left to give once the defect's charge is −1, so at +1 the further holes are on the host's atoms. Only the nearest neighbours are listed, so longer bonds may be left out.", "The remaining notes are on the crystal's structure and ground state.", "The gap in r²SCAN is typically 20 to 30% too narrow, by our tests."], "caution": "Some of these results are doubtful; see the notes after them.", "values": {"host_band_gap_eV": 5.37, "stable_charges": null, "transition_levels": [{"charges": "+1/-1", "above_valence_band_eV": null, "below_conduction_band_eV": null}]}, "structure": {"cell": {"a": 7.756, "b": 5.769, "c": 18.067, "beta": 92.02}, "sites": [["Ba", "2e", 0, 0.2347, 0.25], ["Ba", "2f", 0.5, 0.1926, 0.25], ["Ba", "4g", 0.0276, 0.2475, 0.5884], ["Ba", "4g", 0.4987, 0.2533, 0.5806], ["Sc", "4g", 0.2515, 0.2496, 0.4114], ["Al", "4g", 0.2226, 0.2581, 0.7715], ["Al", "4g", 0.2492, 0.2485, 0.0535], ["O", "2e", 0, 0.7205, 0.25], ["O", "4g", 0.0563, 0.2597, 0.1037], ["O", "4g", 0.2366, 0.0038, 0.4965], ["O", "4g", 0.238, 0.4933, 0.9923], ["O", "4g", 0.2444, 0.023, 0.8347], ["O", "4g", 0.2658, 0.4843, 0.3213], ["O", "4g", 0.3174, 0.1839, 0.6902], ["O", "4g", 0.4674, 0.251, 0.0889]], "relaxed_in": "r²SCAN", "starting_structure": "a guess, made by putting other elements into another crystal's structure, and relaxing or resizing it with learned potentials"}, "ground_state": {"method": "r²SCAN", "program": "our DFT code", "energy_above_hull_meV_per_atom": 0, "magnetic_order": "none"}, "notes_on_the_results": {"notes": ["VASP then ran HSE06 on three of the defect's structures and on the perfect cell, with the atoms held. Those are the states that were stable in r²SCAN or might become so, and the hybrid hasn't tested any other charge. The valence-band top is the perfect cell's highest level, moved by r²SCAN's step from its k-point to the true top, and the gap of 5.4 eV is HSE06's by our DFT code.", "The study in r²SCAN has these doubts. A hole traps itself beside it by 0.99 eV, and in the perfect crystal by 0.86 eV, so the defect hardly binds it, and the energy and levels at a charge of 0 aren't counted. The hybrid ran only on its structures, so a level beside a charge of 0 isn't settled here either.", "As the Fermi level rises through the gap, the defect's charge seems to go from +1 to −1. (+1/−1) isn't settled: at a charge of 0, the study in r²SCAN, with self-interaction taken out, traps its hole, and the hybrid binds it less than that study does, and by under 0.6 eV if at all, on a structure from that study. Whatever that state's energy, the charges +1 and −1 cross 0.54 eV above the valence-band top and 4.83 eV below the conduction-band bottom, so the acceptor level is at least that deep. The charge of +1 may not be stable at all, since the state at a charge of 0 may lie lower.", "Counting from the valence-band top, the study from r²SCAN's energies, in the same gap, has (0/−1) at 0.99 eV. That study's energy at a charge of 0 isn't plain r²SCAN's, whose self-interaction tends to spread a carrier. The trapped hole's energy is taken from its orbital, as calculated in the same structure without that carrier. Not all of that study's levels are settled.", "At a charge of −1, it has 5 O at 2.07 to 2.19 Å, where Sc had 6 O at 2.09 to 2.39 Å (of which 1 O is now 2.71 Å away). At a charge of +1, it has 5 O at 1.91 to 2.20 Å, where Sc had 6 O at 2.09 to 2.39 Å (of which 1 O is now 3.22 Å away), and lies 0.5 Å off the site, and one O atom has moved 1.2 Å off its site, and two O have formed a bond of 1.53 Å.", "At a charge of +1, HSE06 leaves a force of 0.9 eV/Å, net of any in the perfect cell, on an atom, so that state might gain up to some tenths of an eV by relaxing. With self-interaction taken out, the study in r²SCAN traps a hole 0.99 eV from the valence-band top, at a charge of 0. Methods can differ by half an eV or more on such a carrier, even on one structure.", "These further numbers aren't settled. A state at a charge of 0 isn't counted, since a carrier is bound less than in r²SCAN with its self-interaction taken out. If it is counted, then by HSE06's own states, at +1, 0 and −1, the metastable (0/−1) lies 0.53 eV above the valence-band top.", "No starting structure put a second hole into the first one's distortion, so a state with two may lie lower than any here, which would deepen its level or add one.", "HSE06 often makes so wide a gap too narrow, by a few tenths of an eV or, in the widest, by over 2 eV, so levels may lie further from one edge or both than is given, and one just inside the true gap may be missed."], "on_the_method": {"known_error": "Only two deep acceptors' levels were checked, which were 0.06 and 0.13 eV deeper than measured."}}, "run_times": {"this_property": ["Our DFT code, r²SCAN single point (54 atoms, 12 k-points): 7 s on 16 vCPUs (AMD EPYC).", "Our DFT code, HSE06 single point with band energies (54 atoms, 8 k-points, bands at 1 k-point): 4.2 min on 32 vCPUs (Intel Xeon).", "Our DFT code, r²SCAN single point with band energies (54 atoms, 30 k-points, bands at 4 k-points): 17 s on 16 vCPUs (Intel Xeon).", "Our DFT code, r²SCAN DFPT Γ-point phonons, permittivity and Born charges with their ground state (54 atoms, 12 k-points, further k-points of its own for the field's response): 2.6 min on 16 vCPUs (AMD EPYC).", "pydefect, finite-size charge corrections, 21 runs: 2 to 9 s each on 4 vCPUs (AMD EPYC), summing to 73 s.", "Its runs, timed or not, include those on the perfect crystal, and the semilocal search for the defect's structures."]}}